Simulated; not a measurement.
{"formula": "CaAu4Sn5", "space_group": "Immm", "property": "Mössbauer parameters", "of": {"nucleus": "197Au"}, "method": {"name": "r²SCAN", "program": "dft", "known_error": "Those of linear gold(I) were 11 to 38% too small, and those of square-planar gold(III) up to 1.9 mm/s off, most of all where the measured one is near zero."}, "notes": ["Spin–orbit coupling is left out, which can move the gradients at and beside Au and Sn. In our tests it moved some heavy elements' by next to nothing, and Bi's in Bi₂Se₃ by over half.", "The line was fitted to shifts from −1.47 to +2.45 mm/s, so one outside that range may be further off."], "structure": {"cell": {"a": 4.401, "b": 7.705, "c": 15.262}, "sites": [["Ca", "2a", 0, 0, 0], ["Au", "4h", 0, 0.21, 0.5], ["Au", "4i", 0, 0, 0.2159], ["Sn", "2d", 0.5, 0, 0.5], ["Sn", "8l", 0, 0.2909, 0.3283]], "relaxed_in": "r²SCAN", "starting_structure": "a calculated one from the Alexandria database"}, "values": {"sites": {"Au1": {"isomer_shift_mm_per_s": null, "quadrupole_splitting_mm_per_s": -0.77, "Vzz_1e21_V_per_m2": -6.72, "asymmetry": 0.71, "Vzz_axis": "along c"}, "Au2": {"isomer_shift_mm_per_s": null, "quadrupole_splitting_mm_per_s": 1.53, "Vzz_1e21_V_per_m2": 14.1, "asymmetry": 0.37, "Vzz_axis": "along c"}}}, "ground_state": {"method": "r²SCAN", "program": "dft", "energy_above_hull_meV_per_atom": 61, "magnetic_order": "none"}, "notes_on_the_results": {"notes": ["The parameters are for atoms at rest. Velocities are for the γ ray of 77.3 keV. The splitting has the sign of eQVzz, for the ground level's tabulated quadrupole moment Q of +547 mb (Stone, IAEA, INDC(NDS)-0833, 2021). A site's number counts its element's sites in the structure's order.", "At Au1 the isomer shift comes out as +4.61 mm/s.", "At Au2 the isomer shift comes out as +3.66 mm/s.", "By Löwdin's projections in the DFT code, Au1's d orbitals hold 9.63 electrons, and dxy + dx²−y² − (dxz + dyz)/2 − dz² is +0.04, with z along the axis of Vzz; Au2's d orbitals hold 9.61 electrons, and dxy + dx²−y² − (dxz + dyz)/2 − dz² is −0.07, with z along the axis of Vzz. These counts move charge from anions to cations, so they compare only between sites with like neighbours, and to about 0.03 electron. A positive imbalance makes Vzz more positive, but uneven p orbitals, which aren't counted, often outweigh it.", "The isomer shift is against a source in Pt, from the density at the nucleus by a straight line that is fitted to the measured shifts of 12 sites. It misses those by nearly a fifth of their range, so the shift isn't given as a value.", "The remaining notes are on the crystal's structure and ground state.", "The crystal's relaxation began in space group C2/m with 10 atoms in the primitive cell, and ended within 0.03 Å of the higher symmetry of space group Immm."]}, "run_times": {"this_property": ["r²SCAN single point with electric field gradients (10 atoms, 1,536 k-points): 2.2 min on 16 vCPUs (Intel Xeon).", "r²SCAN single point with electric field gradients on a coarser k-mesh as a check (10 atoms, 972 k-points): 95 s on 16 vCPUs (Intel Xeon).", "r²SCAN single point (10 atoms, 384 k-points): 25 s on 16 vCPUs (Intel Xeon).", "Together these used 67 vCPU-minutes."]}}